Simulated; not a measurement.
{"formula": "CaPb4Se5", "space_group": "I4/mmm", "property": "refractive index and optical absorption", "method": {"name": "r²SCAN+rVV10 by independent particles, moved to HSE06's gap, without excitons, local fields, phonons or spin–orbit coupling", "program": "dft", "known_error": "In our test on PbTe, whose gap spin–orbit coupling nearly closes, this method falsely made it a solar cell of 28% efficiency."}, "notes": ["If p, d or f levels of Pb form a band edge, spin–orbit coupling mixes them, which can shrink the spread between polarisations.", "The onsets share the error of HSE06's gap. In our tests on 56 compounds of Tl, Pb or Bi, HSE06 without spin–orbit coupling missed the measured gap by 0.5 eV on average, and was usually too wide.", "Coordinates of k are in the reciprocal axes of the conventional cell.", "The remaining notes are on the crystal's structure and ground state.", "The ground state's two gaps alone don't show whether spin–orbit coupling has inverted the bands.", "Without spin–orbit coupling, the gap in r²SCAN+rVV10 of a compound of Pb, Bi or Po can be far wider than the real one, as it is in PbTe and Bi₂Te₃.", "With spin–orbit coupling a gap in r²SCAN+rVV10 is usually too narrow, unless the bands are inverted, so it needn't be nearer the real one than the gap without."], "caution": "Some of these results are doubtful; see the notes after them.", "values": {"refractive_index_at_long_wavelengths": 3.69, "electronic_permittivity": 13.6, "refractive_index_at_589_nm": 4.79, "refractive_index_at_589_nm_by_polarisation": {"across c": 4.94, "along c": 4.49}, "birefringence_at_long_wavelengths": 0.266, "birefringence_at_589_nm": 0.453, "abbe_number": null, "onset_of_direct_absorption_at_1_per_μm_eV": 1.16, "onset_above_band_gap_eV": 0.07, "onset_of_direct_absorption_at_10_per_μm_eV": 1.94, "direct_absorption_at_589_nm_per_μm": 15, "efficiency_of_an_ideal_solar_cell_0.5_μm_thick_by_direct_absorption_percent": 29.5}, "structure": {"cell": {"a": 4.316, "c": 30.54}, "sites": [["Ca", "2a", 0, 0, 0], ["Pb", "4e", 0, 0, 0.1997], ["Pb", "4e", 0, 0, 0.4011], ["Se", "2b", 0, 0, 0.5], ["Se", "4e", 0, 0, 0.097], ["Se", "4e", 0, 0, 0.2995]], "relaxed_in": "r²SCAN+rVV10", "starting_structure": "a calculated one from the Alexandria database"}, "ground_state": {"method": "r²SCAN+rVV10", "program": "dft", "energy_above_hull_meV_per_atom": 9, "magnetic_order": "none"}, "notes_on_the_results": {"notes": ["Spin–orbit coupling takes much of HSE06's gap, so this spectrum, which lacks it, may be far from the real one.", "Every transition is moved up by 0.17 eV, which makes the least direct gap 1.14 eV, as in HSE06. The band gap in HSE06 is 1.09 eV, and without phonons nothing is absorbed between the two.", "The transition across r²SCAN+rVV10's least direct gap, at a point near k = (0.49, 0, 0.36), is allowed: its Kane energy 2|p|²/m is 1.01 eV, as a mean over polarisations (1.5 across c and 0.11 along c).", "Some polarisation reaches 1 per μm at 1.15 eV, and at 1.43 eV all of them do, a spread of 0.28 eV. By axis, it is first reached at 1.15 eV across c and 1.43 eV along c.", "Up to 8 eV, the mean ε₂, smoothed by 0.1 eV, has a peak of 28 at 3.2 eV.", "Light of 589 nm lies above the direct gap, so the index there is the real part of a complex one, which we haven't tested and which can change fast with the wavelength. The mean index rises by 0.6180 from 656 to 486 nm, for an Abbe number of 6.1, which doesn't count, since the crystal absorbs at or near those wavelengths.", "Sunlight (AM1.5G) offers 44.3 mA/cm² above the band gap of 1.09 eV, of which a film 500 nm thick on a mirror, with no reflection at its front, absorbs 40.1. With only the radiative loss of a perfect absorber with that gap, a film's efficiency would be 29.5%.", "Spin–orbit coupling, which is left out, narrows the least direct gap by 0.63 eV, and may move the onsets by as much. A solar cell's efficiency could be far from this one."]}, "run_times": {"this_property": ["HSE06 single point with band energies (10 atoms, 49 k-points, bands at 4 k-points): 15 s on 16 vCPUs (AMD EPYC).", "r²SCAN+rVV10 single point with independent-particle optics (10 atoms, 81 k-points, 129 bands, k·p interpolation between the k-points): 90 s on 4 vCPUs (Intel Xeon).", "r²SCAN+rVV10 single point with independent-particle optics (10 atoms, 81 k-points, 1 k-point for the optics, 22 empty bands): 38 s on 4 vCPUs (Intel Xeon).", "Together these used 13 vCPU-minutes."]}}